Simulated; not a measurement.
{"formula": "NaLiZn2Cl6", "space_group": "C2/c", "property": "band gap", "method": {"name": "HSE06, without phonons or spin–orbit coupling, but for the values that name the coupling", "program": "dft"}, "caution": "The crystal's structure or ground state is in some doubt; see the notes after the results.", "values": {"band_gap_eV": 5.6, "gap_type": "direct", "valence_top_at": "Γ", "conduction_bottom_at": "Γ", "least_direct_gap_eV": 5.6, "band_gap_with_spin_orbit_eV": 5.6}, "structure": {"cell": {"a": 12.234, "b": 11.495, "c": 6.477, "beta": 100.4}, "sites": [["Na", "4e", 0, 0.0928, 0.25], ["Li", "4e", 0, 0.7374, 0.25], ["Zn", "8f", 0.1914, 0.4108, 0.2875], ["Cl", "8f", 0.1216, 0.0936, 0.6429], ["Cl", "8f", 0.1198, 0.2589, 0.0992], ["Cl", "8f", 0.1321, 0.4203, 0.6078]], "relaxed_in": "r²SCAN+rVV10", "starting_structure": "a calculated one from the Alexandria database"}, "ground_state": {"method": "r²SCAN+rVV10", "program": "dft", "energy_above_hull_meV_per_atom": 14, "band_gap_eV": 4.67, "magnetic_order": "none"}, "notes_on_the_results": {"notes": ["Spin–orbit coupling doesn't change the gap in r²SCAN on this structure, and so is taken not to change HSE06's.", "The remaining notes are on the crystal's structure and ground state.", "The crystal's relaxation moved far from the starting structure."], "on_the_method": {"known_error": "In our tests on ten ionic halides to which it gave 4 to 6 eV, HSE06 was 1.1 to 2.6 eV narrower than the measured band gap."}}, "run_times": {"this_property": ["HSE06 single point with band energies (20 atoms, 12 k-points, bands at 3 k-points): 12 s on 16 vCPUs (AMD EPYC).", "r²SCAN single point (20 atoms, 24 k-points): 8 s on 4 vCPUs (AMD EPYC).", "r²SCAN single point (20 atoms, 90 k-points): 8 s on 16 vCPUs (Intel Xeon).", "r²SCAN single point with band energies (20 atoms, 24 k-points, bands at 80 k-points): 17 s on 16 vCPUs (Intel Xeon).", "r²SCAN single point with band energies (20 atoms, 24 k-points, bands at 11 k-points): 12 s on 4 vCPUs (AMD EPYC).", "r²SCAN+SOC single point with band energies (20 atoms, 24 k-points, with a search for the band edges over many further k-points): 22 s on 16 vCPUs (Intel Xeon).", "Together these used 17 vCPU-minutes.", "Of these, the runs added for a study of the band edges with spin–orbit coupling (methods run: r²SCAN, r²SCAN+SOC) used 14 vCPU-minutes.", "A calculation may also rest on runs that weren't added for it."]}}